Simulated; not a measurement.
{"formula": "Sr3SiO", "space_group": "Imma", "property": "band gap under pressure", "method": {"name": "r²SCAN+rVV10, from cells of slightly less and more volume with the shape and atoms relaxed, at 0 K", "program": "dft", "known_error": "In our tests of r²SCAN on nine mostly stiff crystals without moments, the gap's dE/d ln V was on average 1.0 eV from the measured one and its dE/dP 7 meV per GPa, though a soft crystal's error per GPa can be many times that."}, "notes": ["The remaining notes are on the crystal's structure and ground state.", "A measured crystal that otherwise matches it is reported with a distortion to a lower symmetry, which the calculated one lacks."], "caution": "Some of these results are doubtful; see the notes after them.", "structure": {"cell": {"a": 7.077, "b": 10.032, "c": 7.121}, "sites": [["Sr", "4e", 0, 0.25, 0.0594], ["Sr", "8g", 0.25, 0.5308, 0.25], ["Si", "4e", 0, 0.25, 0.504], ["O", "4a", 0, 0, 0]], "relaxed_in": "r²SCAN+rVV10", "starting_structure": "a guess, made by putting other elements into another crystal's structure, and relaxing or resizing it with learned potentials"}, "values": {"gap_slope_with_pressure_meV_per_GPa": -35.3, "gap_slope_with_log_volume_eV": 1.86, "least_direct_gap_slope_with_log_volume_eV": 1.86, "hydrostatic_bulk_modulus_GPa": 52.8}, "ground_state": {"method": "r²SCAN+rVV10", "program": "dft", "energy_above_hull_meV_per_atom": 0, "band_gap_eV": 0.35, "magnetic_order": "none"}, "notes_on_the_results": {"notes": ["With 1% less and more volume (steps of 0.01 in ln V), and the shape and atoms relaxed, the pressure changes by +0.54 and −0.52 GPa, which is a bulk modulus of 52.8 GPa. Each 1% of volume changes a by 0.34%, b by 0.36% and c by 0.30%.", "The r²SCAN+rVV10 gap changes by −19 meV when squeezed and by +18 meV when stretched, so dE/d ln V is 1.86 eV and dE/dP is −35.3 meV per GPa.", "The gap stays direct, so the least direct gap has nearly the same slope.", "Its elastic constants didn't settle whether the structure is mechanically stable, and these results are for it with its symmetry kept.", "The remaining notes are on the crystal's structure and ground state.", "In r²SCAN+rVV10, a gap as narrow as this crystal's is often half the real one, or less."]}, "run_times": {"this_property": ["r²SCAN+rVV10 relaxation in a fixed cell, 6 runs (10 atoms, 144 k-points): from 5 s (1 step) to 11 s (4 steps) on 16 vCPUs (AMD EPYC), summing to 49 s.", "r²SCAN+rVV10 single point with band energies, 3 runs (10 atoms, 108 k-points, bands at 18 k-points): 7 to 8 s each on 4 vCPUs (AMD EPYC), summing to 22 s.", "Together these used 15 vCPU-minutes."]}}